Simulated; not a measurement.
{"formula": "CaCr2Se4", "space_group": "P2/m", "property": "electronic permittivity and Born charges", "method": {"name": "HSE06 perturbation theory, with the ions held, on the structure from r²SCAN, in its magnetic order", "program": "dft", "known_error": "In our tests of HSE06 on 15 magnetic insulators, beside four in which it gave no value or didn't finish, the electronic permittivity was typically 6% from the measured one, and no crystal's mean error was much over 10%, except in two compounds of Eu, whose values were 20 and 51% too high."}, "notes": ["The indices and the reflectance, at normal incidence, hold well below the gap and above the vibrations, and the polarisability is by Clausius and Mossotti's relation. A single permittivity is a mean over directions, and the single index and the reflectance follow from the mean electronic permittivity. The principal indices are listed lowest first, and the birefringence is their spread.", "Tensors have x along a and y in the plane of a and b, and a Born tensor is that of the atom at its site's listed position, with a row for each direction of the field. An element's sites are numbered in the structure's order.", "The structure's stability wasn't tested in HSE06.", "The remaining notes are on the crystal's structure and ground state.", "r²SCAN can choose the wrong magnetic order, or give one to a crystal that really has none."], "caution": "Some of these results are doubtful; see the notes after them.", "structure": {"cell": {"a": 6.394, "b": 3.782, "c": 6.95, "beta": 107.52}, "sites": [["Ca", "1a", 0, 0, 0], ["Cr", "1f", 0, 0.5, 0.5], ["Cr", "1g", 0.5, 0, 0.5], ["Se", "2m", 0.2363, 0, 0.7071], ["Se", "2n", 0.2689, 0.5, 0.2911]], "relaxed_in": "r²SCAN", "starting_structure": "a calculated one, made by putting other elements into a structure from the Materials Project or the Crystallography Open Database and relaxing it with the learned potential PET-OMat"}, "values": {"electronic_permittivity": 7.98, "refractive_index": 2.83, "principal_refractive_indices": [2.428, 2.992, 3.018], "birefringence": 0.59, "reflectance_below_the_gap": 0.228, "electronic_polarisability_Å3_per_formula_unit": 26.8, "electronic_permittivity_tensor": [[8.95, 0, -0.02], [0, 9.11, 0], [-0.02, 0, 5.89]], "born_charges_e": [{"site": "Ca", "mean": 2.93, "tensor": [[2.27, 0, -0.08], [0, 2.27, 0], [-0.14, 0, 4.24]]}, {"site": "Cr1", "mean": 1.82, "tensor": [[2.1, 0, 0.01], [0, 2.82, 0], [-0.08, 0, 0.55]]}, {"site": "Cr2", "mean": 2.62, "tensor": [[3.63, 0, -0.09], [0, 3.23, 0], [0.04, 0, 0.98]]}, {"site": "Se1", "mean": -1.79, "tensor": [[-2.31, 0, 0.72], [0, -1.83, 0], [0.55, 0, -1.23]]}, {"site": "Se2", "mean": -1.89, "tensor": [[-1.69, 0, -0.64], [0, -2.33, 0], [-0.46, 0, -1.66]]}]}, "ground_state": {"method": "r²SCAN", "program": "dft", "energy_above_hull_meV_per_atom": 32, "magnetic_order": "ferromagnetic", "kind_of_order_is_decided_in_this_method": false}, "notes_on_the_results": {"notes": ["Where the gap without exact exchange is narrow or closed, as it is here, HSE06's electronic permittivity can be far off.", "The remaining notes are on the crystal's structure and ground state.", "The magnetic order is undecided, since the lowest states are too close to rank with confidence.", "The gap depends on the order: in r²SCAN and on the same k-points, another state, with opposed spins and no net moment, has a gap that is 0.22 eV wider.", "Without a U, the gap in r²SCAN of a compound with moments on an open d shell can be several times too narrow."]}, "run_times": {"this_property": ["HSE06 single point (7 atoms, 54 k-points, spin-polarised): 17 s on 16 vCPUs (AMD EPYC).", "HSE06 DFPT permittivity and Born charges with their ground state (7 atoms, 54 k-points, further k-points of its own for the field's response, spin-polarised): 17 min on 32 vCPUs (Intel Xeon).", "Together these used 9.2 vCPU-hours."]}}